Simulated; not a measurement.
{"formula": "ZrO2", "space_group": "P4_2/nmc", "property": "surface energy and band edges", "of": {"face": "(1 0 1)", "termination": "O, with O at 0.32 Å and 2 Zr at 0.90 Å beneath it as cut"}, "method": {"name": "r²SCAN on a slab, with HSE06 for the band edges that are marked so", "program": "dft", "known_error": "In our tests on ten faces, ionisation energies were on average 0.4 eV off in HSE06 and 0.8 in r²SCAN, and up to 1.1 and 1.7 too low (MgO), and seven faces' affinities 0.3 and 0.4 eV off on average, and up to 0.9 and 1.2; the surface energy is untested."}, "notes": ["The band edges are the crystal's own, and leave out the face's states in the gap.", "The cut breaks 17.5 Zr–O (2.07 to 2.40 Å) bonds per nm², for the two new faces together.", "The slab is bare and stoichiometric. A learned potential (PET-OMat) chose its cut and starting positions, from which r²SCAN relaxed it, with its middle held. A reconstruction may have been missed.", "The remaining notes are on the crystal's structure and ground state.", "The gap in r²SCAN is typically 20 to 30% too narrow, by our tests."], "structure": {"origin_choice": 2, "cell": {"a": 3.601, "c": 5.228}, "sites": [["Zr", "2a", 0.75, 0.25, 0.75], ["O", "4d", 0.25, 0.25, 0.0532]], "relaxed_in": "r²SCAN", "starting_structure": "a calculated one from the Materials Project", "slab": {"atoms": 84, "thickness_A": 20.8, "surface_cell": {"a": 3.6, "b": 12.7, "gamma": 90.0}}}, "values": {"surface_energy_J_per_m2": 1.24, "ionisation_energy_eV": 7.46, "electron_affinity_eV": 2.86, "ionisation_energy_hse06_eV": 8.19, "electron_affinity_hse06_eV": 2.48, "gap_at_face_eV": 4.39, "filled_surface_states_above_valence_top_eV": 0.21, "tensile_surface_stress_averaged_over_directions_N_per_m": 3.8, "outer_atoms_move_out_from_slab_middle_A": {"O": 0.01}}, "measured": ["Measured on ZrO2 (phase not stated): electron affinity 2.4 eV.", "Measured on ZrO2 (phase not stated): electron affinity 2.5 eV.", "Measured on ZrO2 (tetragonal, P42/nmc): mean surface energy 0.9 J/m² (powder, nanostructure, surface enthalpy, nanocrystalline, area from XRD crystallite size, oxide melt solution calorimetry).", "Measured on ZrO2 (tetragonal, P42/nmc): mean surface energy 0.9 J/m² (nanostructure, surface enthalpy, nanocrystalline samples, area from XRD crystallite size, oxide melt solution calorimetry)."], "ground_state": {"method": "r²SCAN", "program": "dft", "energy_above_hull_meV_per_atom": 27, "magnetic_order": "none"}, "notes_on_the_results": {"notes": ["Relaxing doubles the face's cell.", "The remaining notes are on the crystal's structure and ground state.", "The crystal lies 27 meV per atom above another structure of this formula, a measured one (COD 2300296) in space group P2_1/c."]}, "run_times": {"this_property": ["The learned potential PET-OMat, first guess at the structure, which DFT may not use (6 atoms): 9 s on 4 vCPUs (Intel Xeon).", "The learned potential PET-OMat, screening and relaxations of candidate slabs, 3 runs (at most 128 atoms): from 31 s (1 face) to 3.5 min (12 faces) on 16 vCPUs (Intel Xeon), summing to 4.7 min.", "r²SCAN relaxation in a fixed cell, 7 runs (cell with vacuum): from 17 s (24 atoms, 20 k-points, 6 steps) to 8.4 min (72 atoms, 10 k-points, 7 steps) on 16 vCPUs, summing to 21 min.", "r²SCAN relaxation in a fixed cell (18 atoms, 25 k-points, cell with vacuum, 4 steps): 50 s on 4 vCPUs (Intel Xeon).", "r²SCAN single point, 4 runs (cell with vacuum): from 25 s (60 atoms, 12 k-points) to 2.0 min (72 atoms, 12 k-points) on 16 vCPUs, summing to 4.5 min.", "r²SCAN single point, 12 runs: from 2 s (6 atoms, 180 k-points) to 2.2 min (48 atoms, 12 k-points, cell with vacuum) on 4 vCPUs (Intel Xeon), summing to 5.8 min.", "r²SCAN single point with band energies, 4 runs (cell with vacuum): from 12 s (24 atoms, 36 k-points, bands at 39 k-points) to 3.5 min (84 atoms, 12 k-points, bands at 21 k-points) on 16 vCPUs (AMD EPYC), summing to 7.0 min.", "r²SCAN single point with band energies, 2 runs (6 atoms, bands at 1 k-point): 3 s (72 k-points) and 3 s (108 k-points) on 4 vCPUs (Intel Xeon).", "HSE06 single point with band energies (6 atoms, 72 k-points, bands at 3 k-points): 23 s on 16 vCPUs (Intel Xeon).", "HSE06 single point, 4 runs (cell with vacuum): from 61 s (18 atoms, 16 k-points) to 15 min (48 atoms, 8 k-points) on 16 vCPUs, summing to 24 min.", "Together these used 17 vCPU-hours.", "These runs were for 4 cuts of its faces together."]}}